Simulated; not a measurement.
{"formula": "C8H10FeN4O6S2", "space_group": "P-1", "property": "Bader charges", "method": {"name": "r²SCAN+rVV10, with Bader's analysis of the density", "program": "our DFT code", "known_error": "In our tests on over 100 crystals, our DFT code's and VASP's mean charges of an element differed by 0.01 e in the median, and by about 0.3 e at most, in perchlorates, where our DFT code's match a calculation with all the electrons."}, "notes": ["Sites are numbered by element in the order of the structure's list, and are given only where an element's atoms differ by 0.05 e or more.", "A Bader charge is not an oxidation state: in a salt it's usually smaller, and in an alloy it also counts how the atoms share the space.", "Our own script averages the atoms' charges, and gives any maximum of the density on a bond between two like atoms of a non-metal or metalloid to those atoms.", "The remaining notes are on the crystal's structure and ground state.", "Without a U, the gap in r²SCAN+rVV10 of a compound with moments on an open d shell can be several times too narrow.", "r²SCAN+rVV10 can choose the wrong magnetic order, or give one to a crystal that really has none."], "caution": "The crystal's structure or ground state is in some doubt; see the notes after the results.", "values": {"mean_charges_e": {"Fe": 1.45, "C": 0.84, "O": -1.28, "N": -1.35, "H": 0.5, "S": -0.02}, "charges_of_unlike_sites_e": {"C1": 1.27, "C2": 0.03, "C3": 0.8, "C4": 1.25, "H1": 0.54, "H2": 0.12, "H3": 0.65, "H4": 0.64, "H5": 0.54}, "mean_basin_volumes_Å3": {"Fe": 10.4, "C": 7.2, "O": 16.4, "N": 13.1, "H": 2.6, "S": 28.6}}, "structure": {"cell": {"a": 6.852, "b": 6.97, "c": 7.223, "alpha": 90.99, "beta": 103.71, "gamma": 114.4}, "sites": [["Fe", "1a", 0, 0, 0], ["C", "2i", 0.1065, 0.7983, 0.651], ["C", "2i", 0.1811, 0.6512, 0.7272], ["C", "2i", 0.2654, 0.8007, 0.3845], ["C", "2i", 0.3113, 0.5915, 0.6394], ["O", "2i", 0.0015, 0.1223, 0.2788], ["O", "2i", 0.2414, 0.291, 0.9895], ["O", "2i", 0.4011, 0.4692, 0.7033], ["N", "2i", 0.1507, 0.864, 0.4793], ["N", "2i", 0.3488, 0.6699, 0.4702], ["H", "2i", 0.0914, 0.9684, 0.4143], ["H", "2i", 0.1491, 0.5932, 0.8594], ["H", "2i", 0.2988, 0.3416, 0.8771], ["H", "2i", 0.3606, 0.3705, 0.105], ["H", "2i", 0.442, 0.6208, 0.4046], ["S", "2i", 0.3055, 0.8812, 0.1722]], "relaxed_in": "r²SCAN+rVV10", "starting_structure": "a measured one from the Crystallography Open Database"}, "ground_state": {"method": "r²SCAN+rVV10", "program": "our DFT code", "energy_above_hull_meV_per_atom": 129, "magnetic_order": "ferromagnetic", "kind_of_order_is_decided_in_this_method": false}, "notes_on_the_results": {"notes": ["The remaining notes are on the crystal's structure and ground state.", "The magnetic order is undecided, since the lowest states are too close to rank with confidence."]}, "run_times": {"this_property": ["Our DFT code, r²SCAN+rVV10 single point with Bader charges (31 atoms, 144 k-points, spin-polarised): 58 s on 16 vCPUs (AMD EPYC)."]}}